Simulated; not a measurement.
{"formula": "WRu5Ga4", "space_group": "P4/mmm", "property": "plasma frequency and Fermi velocity", "method": {"name": "r²SCAN", "program": "The DFT code and BoltzTraP2 26.3.1", "known_error": "In our tests on 28 metals, its plasma frequencies missed the measured ones by 13% in the median and were mostly too high, most of all in the magnets Fe and FeSn, at 1.7 and 2.6 times the measured."}, "notes": ["BoltzTraP2 interpolated the bands from 904 irreducible k-points. The sums over the Fermi surface are at 300 K, without spin–orbit coupling. The plasma frequency is Drude's, unscreened. All electrons are taken to have one mean free path λ, which isn't calculated. Correlations that make electrons heavier are left out."], "values": {"plasma_frequency_eV": 5.48, "rms_fermi_velocity_1e5_m_per_s": 4.5, "resistivity_times_mean_free_path_1e-16_ohm_m2": 9.05, "lowest_plasma_frequency_eV": 3.12, "highest_plasma_frequency_eV": 6.34, "resistivity_times_mean_free_path_along_best_axis_1e-16_ohm_m2": 6.78, "resistivity_times_mean_free_path_along_worst_axis_1e-16_ohm_m2": 27.4}, "structure": {"cell": {"a": 3.017, "c": 15.121}, "sites": [["W", "1a", 0, 0, 0], ["Ru", "1d", 0.5, 0.5, 0.5], ["Ru", "2h", 0.5, 0.5, 0.1034], ["Ru", "2h", 0.5, 0.5, 0.3009], ["Ga", "2g", 0, 0, 0.208], ["Ga", "2g", 0, 0, 0.4019]], "relaxed_in": "r²SCAN", "starting_structure": "a calculated one from the Alexandria database"}, "ground_state": {"method": "r²SCAN", "program": "dft", "energy_above_hull_meV_per_atom": 48, "magnetic_order": "none"}, "notes_on_the_results": {"notes": ["The plasma frequency is 6.34 eV in the ab plane and 3.12 along c, with a root mean square of 5.48. On their own k-mesh, these sums have 0.78 states per eV and atom at the Fermi level.", "The resistivity times λ is 6.78 × 10⁻¹⁶ Ω m² in the ab plane and 27.4 along c, with a harmonic mean of 9.05."]}, "run_times": {"this_property": ["r²SCAN single point with band energies (10 atoms, 324 k-points, bands at 70 k-points): 16 s on 4 vCPUs (AMD EPYC).", "r²SCAN single point with band energies, 6 runs (10 atoms, 324 k-points): from 9 s (bands at 144 k-points) to 21 s (bands at 904 k-points) on 16 vCPUs (AMD EPYC), summing to 88 s.", "BoltzTraP2, band interpolation and Boltzmann transport, 4 runs (10 atoms, 12 bands): from 7 s (70 irreducible k-points) to 20 s (904 irreducible k-points) on 4 vCPUs (AMD EPYC), summing to 41 s.", "Together these used 27 vCPU-minutes."]}}